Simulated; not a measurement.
{"formula": "Na2Ba2UO2S4", "space_group": "P-1", "property": "point defect", "of": {"defect": "N on S's site", "site": ["S", "2i", 0.1016, 0.1988, 0.6177]}, "method": {"name": "HSE06 supercell at one k-point, with the atoms held where r²SCAN left them after a search in PBEsol, and corrected for its size", "program": "VASP 6.6.1, with our DFT code for the band gap and the permittivities, and pydefect 0.10.1 for the correction"}, "notes": ["Each charge's spin was chosen at a k-point that splits degenerate levels, and in PBEsol unless another came close there, so a higher one may be the true one. Only the nearest neighbours are listed, so longer bonds may be left out.", "The remaining notes are on the crystal's structure and ground state.", "The gap in r²SCAN is typically 20 to 30% too narrow, by our tests."], "caution": "Some of these results are doubtful; see the notes after them.", "structure": {"cell": {"a": 6.394, "b": 6.744, "c": 6.793, "alpha": 81.21, "beta": 67.13, "gamma": 72.77}, "sites": [["Na", "2i", 0.1291, 0.4063, 0.2104], ["Ba", "2i", 0.4187, 0.8095, 0.3247], ["U", "1a", 0, 0, 0], ["O", "2i", 0.2353, 0.0845, 0.0445], ["S", "2i", 0.1016, 0.1988, 0.6177], ["S", "2i", 0.319, 0.6576, 0.8196]], "relaxed_in": "r²SCAN", "starting_structure": "a measured one from the Crystallography Open Database"}, "values": {"host_band_gap_eV": 2.56, "stable_charges": [1, 0, -1], "transition_levels": [{"charges": "+1/0", "above_valence_band_eV": 0.17, "below_conduction_band_eV": 2.38}, {"charges": "0/-1", "above_valence_band_eV": 0.77, "below_conduction_band_eV": 1.78}]}, "ground_state": {"method": "r²SCAN", "program": "our DFT code", "energy_above_hull_meV_per_atom": 0, "magnetic_order": "none"}, "notes_on_the_results": {"notes": ["Charges from +1 to −1 were calculated, in a supercell of 55 atoms whose images lie 10.6 Å apart. There, at one mean-value k-point, away from Γ, VASP relaxed ten defect structures with PBEsol, and then, with r²SCAN, the best at each charge that the defect held. A relaxation stops, often at its first step in the second functional, once it is predicted to gain under 4 meV more in the first or 8 meV in the second, and that gain is counted. One that runs out of steps may have up to 50 meV left. The size correction (after Kumagai and Oba) uses a static permittivity of 10.6 to 15.3 by axis. Of two sites it is on the one that is lowest at a charge of −1, by 0.39 eV in PBEsol. Its other charges were started only there, and on another site its levels may differ.", "VASP then ran HSE06 on three of the defect's structures and on the perfect cell, with the atoms held. Those are the states that were stable in r²SCAN or might become so, and the hybrid hasn't tested any other charge. The valence-band top is the perfect cell's highest level, moved by r²SCAN's step from its k-point to the true top, and the gap of 2.6 eV is HSE06's by our DFT code. These values leave out spin–orbit coupling, which narrows the ground state's gap by 0.07 eV.", "As the Fermi level rises through the gap, the defect's charge goes from +1 to 0, then −1. (+1/0) lies 0.17 eV above the valence-band top and 2.38 eV below the conduction-band bottom. (0/−1) lies 0.77 eV above the valence-band top and 1.78 eV below the conduction-band bottom.", "Counting from the valence-band top, the study from r²SCAN's energies, in the same gap, has (+1/0) at 0.32 eV; (0/−1) at 0.86 eV.", "At a charge of −1, it has 1 U at 1.96 Å, 1 Na at 2.86 Å and 3 Ba at 2.91 to 3.07 Å, where S had 1 U at 2.67 Å, 2 Na at 2.81 to 2.87 Å and 3 Ba at 3.21 Å (of which 1 Na is now 3.54 Å away), and lies 0.6 Å off the site. At a charge of 0, with one unpaired electron and 90% of the atoms' spin on one N and one U, it has 1 U at 1.99 Å and 3 Ba at 3.04 to 3.20 Å, where S had 1 U at 2.67 Å, 2 Na at 2.81 to 2.87 Å and 3 Ba at 3.21 Å (of which 2 Na are now 3.03 to 3.67 Å away), and lies 0.6 Å off the site. At a charge of +1, with two unpaired electrons and 68% of the atoms' spin on one N, one S and one U, it has 1 U at 1.99 Å and 3 Ba at 3.09 to 3.21 Å, where S had 1 U at 2.67 Å, 2 Na at 2.81 to 2.87 Å and 3 Ba at 3.21 Å (of which 2 Na are now 3.02 to 3.63 Å away), and lies 0.6 Å off the site.", "At a charge of −1, HSE06 leaves a force of 0.8 eV/Å, net of any in the perfect cell, on an atom, so that state might gain up to some tenths of an eV by relaxing.", "Much of the conduction-band bottom lies on U, whose 5f levels r²SCAN misplaces, so the defect's levels are less sure than usual.", "In the study in r²SCAN, the last hole at a charge of +1 is bound hardly more deeply, if at all, than one that traps itself in the perfect crystal, which gains 0.33 eV with its self-interaction avoided. So it may belong or pass to the host, and that charge may not be stable. HSE06 often makes so wide a gap too narrow, by a few tenths of an eV or, in the widest, by over 2 eV, so levels may lie further from one edge or both than is given, and one just inside the true gap may be missed."], "on_the_method": {"known_error": "Only two deep acceptors' levels were checked, which were 0.06 and 0.13 eV deeper than measured."}}, "run_times": {"this_property": ["Our DFT code, r²SCAN single point (11 atoms, 36 k-points): 7 s on 4 vCPUs (AMD EPYC).", "Our DFT code, HSE06 single point with band energies (11 atoms, 75 k-points, bands at 4 k-points): 3.0 min on 32 vCPUs (AMD EPYC).", "Our DFT code, r²SCAN single point with band energies (11 atoms, 80 k-points, bands at 4 k-points): 20 s on 4 vCPUs (AMD EPYC).", "Our DFT code, r²SCAN DFPT Γ-point phonons, permittivity and Born charges with their ground state (11 atoms, 120 k-points, 288-point k-mesh for the field's response in a reduced basis, 8×8×8 k-mesh for the sum of the electric susceptibility): 7.3 min on 16 vCPUs (AMD EPYC).", "pydefect, finite-size charge corrections, 12 runs: 2 to 4 s each on 4 vCPUs, summing to 27 s.", "Its runs, timed or not, include those on the perfect crystal, and the semilocal search for the defect's structures."]}}